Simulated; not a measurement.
{"formula": "Fe7Pt", "space_group": "Im-3m", "property": "magnetic ground state among collinear orders", "method": {"name": "r²SCAN", "program": "dft", "known_error": "On metals of V to Ni other than oxides and halides in our tests, it told rightly whether a magnet has a net moment or is an antiferromagnet in 82 of 96, made strong magnets' net moments 14% too large on average, and gave moments to 13 of 22 that have no magnetic order. Its competing phases and elements may have used one too. Put on one zero, their energies agreed within 0.13 meV per atom in nine of ten, but about one magnetic run in fifty ended in another state."}, "notes": ["The moments are spins alone, and a site's is that within a sphere whose radius is about 0.4 of its atom's shortest bond.", "A label such as Fe1 counts that element's sites, in the structure's order.", "The values with spin–orbit coupling rest on a further run, with no atom moved and the spins started along c. All the others leave it out.", "Moments that are too large can reverse the polarisation's sign, as they do in iron.", "r²SCAN puts the magnetic metals Cr, Fe and Co too low in energy beside many of their compounds, so one that has been made can seem unstable, most of all where that element is among its competing phases.", "In our tests r²SCAN made most magnetic metals' net moments too large, a few by over half. A weak moment can be several times too large, and even a large one may not be real."], "caution": "Some of these results are doubtful; see the notes after them.", "values": {"magnetic_order": "ferromagnetic", "kind_of_order_is_decided_in_this_method": true, "net_moment_μB_per_formula_unit": 19.77, "magnetisation_T": 2.33, "site_moments_μB": {"Fe1": 2.8, "Fe2": 2.95, "Pt": 0.58}, "spin_polarisation_at_fermi_level_percent": -24, "with_spin_orbit": {"sizes_of_spin_moments_μB": {"Fe": {"from": 2.83, "to": 2.98}, "Pt": 0.59}, "net_spin_moment_μB_per_formula_unit": 20.06}, "without_it_on_the_same_k_points": {"sizes_of_spin_moments_μB": {"Fe": {"from": 2.84, "to": 2.99}, "Pt": 0.6}, "net_spin_moment_μB_per_formula_unit": 20.1}, "list_of_orders": [{"order": "parallel spins", "energy_meV_per_magnetic_atom": 0}, {"order": "spins opposed in 1/4 of the Fe1–Fe2 pairs at 2.52 Å, 1/3 of the Fe1–Fe1 pairs at 2.91 Å and 1/3 of the Fe2–Fe2 pairs at 2.91 Å", "energy_meV_per_magnetic_atom": 198}, {"order": "spins opposed in 1/3 of the Fe1–Fe2 pairs at 2.52 Å, 2/3 of the Fe1–Fe1 pairs at 2.91 Å and none of the Fe2–Fe2 pairs at 2.91 Å", "energy_meV_per_magnetic_atom": 230}, {"order": "spins opposed in all of the Fe1–Fe2 pairs at 2.52 Å, none of the Fe1–Fe1 pairs at 2.91 Å and none of the Fe2–Fe2 pairs at 2.91 Å", "energy_meV_per_magnetic_atom": 673}]}, "structure": {"cell": {"a": 5.827}, "sites": [["Fe", "6b", 0, 0.5, 0.5], ["Fe", "8c", 0.25, 0.25, 0.25], ["Pt", "2a", 0, 0, 0]], "relaxed_in": "r²SCAN", "starting_structure": "a calculated one, made by putting other elements into a structure from the Materials Project or the Crystallography Open Database and relaxing it with the learned potential PET-OMat"}, "ground_state": {"method": "r²SCAN", "program": "dft", "energy_above_hull_meV_per_atom": 9}, "notes_on_the_results": {"notes": ["By their coarse meshes of k-points, the list's energies can be several meV off.", "The polarisation is averaged over about 0.1 eV, and is negative since it favours the minority spin.", "Another structure of this formula, one from our own calculations in space group Cmmm, lies 5 meV per atom below the crystal.", "This is the lowest state found from 12 collinear starts. The list's distances and energies, per Fe, are from rougher runs with fewer k-points, on the structure relaxed from parallel spins. With the two compared states relaxed and with the full k-points, the best other state lies 188 meV per Fe higher. The list leaves out further states, from +306 up."]}}